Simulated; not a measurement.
{"formula": "Sr2YAlCr2O7", "space_group": "Ima2", "property": "effective masses", "method": {"name": "r²SCAN+U without spin–orbit coupling or phonons, as the bare bands' conductivity masses, averaged over each edge's carriers at 300 K", "program": "The DFT code and BoltzTraP2 26.3.1", "known_error": "We have no test on magnets, whose masses depend strongly on the functional and the U."}, "notes": ["A carrier's mass is the harmonic mean over directions.", "The distance to the next band is the least at one k-point, among the states within 0.1 eV of the edge.", "The moments are held in their order, which a real crystal may have lost at 300 K. Another order, even of nearly the same energy, can halve or double a heavy mass.", "These masses can depend strongly on the U, and with the same U two codes differed by a quarter in one of our tests. Real carriers in such a crystal may hop as small polarons, which are left out.", "Coordinates of k are in the reciprocal axes of the conventional cell.", "The remaining notes are on the crystal's structure and ground state.", "In our tests on oxides, the gap in r²SCAN with a U missed measured ones by 0.5 eV on average, and was about as often too wide as too narrow.", "r²SCAN+U can choose the wrong magnetic order, or give one to a crystal that really has none."], "caution": "Some of these results are doubtful; see the notes after them.", "values": {"electron_mass_mₑ": 0.88, "electron_masses_by_direction_mₑ": {"along a": 0.5, "along c": 1.4, "along b": 1.5}, "electron_density_of_states_mass_mₑ": 0.95, "effective_density_of_conduction_states_at_300_K_per_cm3": 2.3e+19, "conduction_bottom_at": "zone-boundary point k = (1, 0, 0)", "distance_to_the_next_conduction_band_of_its_spin_eV": 0.49, "hole_mass_mₑ": 2.1, "hole_masses_by_direction_mₑ": {"along a": 0.78, "along b": 12, "along c": 12}, "hole_density_of_states_mass_mₑ": 7.2, "effective_density_of_valence_states_at_300_K_per_cm3": 4.9e+20, "valence_top_at": "near k = (1, 0.04, 0.23)", "distance_to_the_next_valence_band_of_its_spin_eV": 0.11}, "structure": {"cell": {"a": 22.187, "b": 5.613, "c": 5.465}, "sites": [["Sr", "8c", 0.1547, 0.0207, 0], ["Y", "4a", 0, 0, 0.0032], ["Al", "4b", 0.25, 0.5742, 0.9751], ["Cr", "8c", 0.0702, 0.5007, 0.0073], ["O", "4b", 0.25, 0.6625, 0.66], ["O", "8c", 0.0654, 0.2253, 0.2321], ["O", "8c", 0.0694, 0.7236, 0.2848], ["O", "8c", 0.1795, 0.0558, 0.5257]], "relaxed_in": "r²SCAN+U (U = 1 eV on Cr)", "starting_structure": "a calculated one from the Materials Project"}, "ground_state": {"method": "r²SCAN+U", "program": "dft", "energy_above_hull_meV_per_atom": 50, "magnetic_order": "antiferromagnetic"}, "notes_on_the_results": {"notes": ["HSE06 puts the valence top at zone-boundary point k = (1, 0, 0), so the holes' masses may differ from these.", "The remaining notes are on the crystal's structure and ground state.", "The lowest calculated mixture of competing phases rests on the fitted energy of Cr, with which that metal's compounds are usually off by 0.1 eV for each of its atoms, and seldom by over 0.3. Alloys and other metal-rich compounds of Cr are left out in r²SCAN+U, and one of them might lower the mixture."]}, "run_times": {"this_property": ["r²SCAN+U single point with band energies, 6 runs (26 atoms, 147 k-points, spin-polarised): from 42 s (bands at 1 k-point) to 3.7 min (bands at 320 k-points) on 16 vCPUs (AMD EPYC), summing to 15 min.", "BoltzTraP2, band interpolation and Boltzmann transport (26 atoms, 12 bands, 571 irreducible k-points): 7 s on 4 vCPUs (AMD EPYC).", "Together these used 3.9 vCPU-hours."]}}